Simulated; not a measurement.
{"formula": "RbH2PO4", "space_group": "I-42d", "property": "the elastic constants, and the bulk, shear and Young's moduli", "method": {"name": "small strains, starting from the crystal as relaxed in LAK", "program": "VASP 6.6.1", "run_in": "LAK", "as_run": ["VASP strained the relaxed crystal, in LAK."], "in_general": "The cell is strained slightly along each independent direction, its atoms are relaxed, and the elastic constants are read from the stresses, in the ground state's own method and magnetic order. The moduli are Hill's means for a dense polycrystal at 0 K. They say how a perfect crystal gives at first, and nothing of when it yields or breaks. Our DFT code, VASP or ABINIT gives the forces and stresses, and our own scripts fit the constants to them. Outside our DFT code they also relax the atoms, and they correct VASP's stress for its cutoff.", "caveats": ["In the real crystal, the H of each of the shortest hydrogen bonds lies in one of two places at random. Here it lies midway between them."]}, "notes": ["VASP strained the relaxed crystal, in LAK."], "caution": "Some of these results are doubtful; see the notes after them.", "structure": {"cell": {"a": 7.505, "c": 7.233}, "sites": [["Rb", "4a", 0, 0, 0], ["H", "8d", 0.3611, 0.25, 0.125], ["P", "4b", 0, 0, 0.5], ["O", "16e", 0.0901, 0.6431, 0.8713]], "relaxed_in": "LAK", "starting_structure": "a calculated one from the Materials Project"}, "values": {"bulk_modulus_in_GPa": null, "shear_modulus_in_GPa": null, "Young's_modulus_in_GPa": null}, "notes_on_the_results": {"notes": ["Stiffness: a strain of about 1% moves atoms by up to 0.27 Å, and that cell ends about 18 meV per atom below the relaxed crystal. So the crystal is unstable, or only a small barrier keeps it from a lower structure, and there are no reliable elastic constants. Atoms of the site H move furthest, one of them roughly along b, under the strain ε₃ = +1%, ε₆ = −1.5% (x along a and y in the plane of a and b).", "A linear fit to the stresses all the same gives, in GPa, C₁₁ = 91.0, C₁₂ = −4.6, C₁₃ = 22.2, C₃₃ = 66.5, C₄₄ = 9.1, C₆₆ = −0.9 (atoms relaxed under strains of about 1%, x along a and y in the plane of a and b). By those the crystal would be mechanically unstable. These numbers may be far off, and don't count as results.", "That fit includes the lower structure's stress, so its numbers aren't this crystal's."]}, "run_times": {"this_calculation": ["The learned potential PET-OMat, finite-difference Hessian to precondition DFT's relaxation, 4 runs (16 atoms): 11 to 13 s each on 4 vCPUs (Intel Xeon), summing to 47 s.", "VASP, LAK relaxation in a fixed cell for the elastic constants, 4 runs (16 atoms, 5×5×5 k-mesh): from 17 min (11 steps) to 34 min (14 steps) on 16 vCPUs, summing to 1.7 h.", "Together these used 27 vCPU-hours."]}}